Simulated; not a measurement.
{"formula": "Au5Zn", "space_group": "Cmmm", "property": "orbital make-up of the electronic states", "method": {"name": "r²SCAN, with Löwdin's projections of the states", "program": "our DFT code", "known_error": "In our tests on 61 crystals, our DFT code and VASP agreed within 0.05 eV on a centre and 1 point on a share nine times in ten, but another choice of orbitals often changes a share by 10 to 60% of itself, and typically moves a centre by 0.1 eV, or by 0.3 for an early metal's d and 0.7 for a metal's p."}, "notes": ["Our DFT code projects the states on free atoms' orbitals, made orthogonal by Löwdin's method, and our own script averages over energy, so counts and shares are approximate.", "A shell's centre is the mean energy of the middle 80% of its filled states, over all its element's atoms, and its marks are the means around their 10% and 90% points. Its count includes its share of the bonds, so a formally empty shell has one too.", "In our tests against measurement (in arXiv:1505.05245 and arXiv:2007.11150), r²SCAN put the d states of Zn and Cd 1.6 to 3.2 eV too high.", "Energies are from the Fermi level, and states are counted down to −12 eV, or −17 for Zn 3d. A shell may have gaps between its marks, so its centre is a mean and needn't be a level. Weight in a distant band can pull a mark far out, and the centre too.", "Densities of states are of both spins, and are converged to about 5%, except beside narrow peaks and in dips. Those at the Fermi level are averaged over about 0.1 eV, so beside a steep edge they take in its tail.", "These states are calculated without spin–orbit coupling, which would split Au 5d."], "caution": "Some of these results are doubtful; see the notes after them.", "structure": {"cell": {"a": 3.938, "b": 12.327, "c": 4.197}, "sites": [["Au", "2a", 0, 0, 0], ["Au", "4i", 0, 0.3338, 0], ["Au", "4j", 0, 0.158, 0.5], ["Zn", "2c", 0.5, 0, 0.5]], "relaxed_in": "r²SCAN", "starting_structure": "a calculated one from the Alexandria database"}, "values": {"filled_shells": {"Au 5d": {"electrons_per_atom": 9.8, "centre_eV": -4.57, "lower_mark_eV": -6.6, "upper_mark_eV": -2.6}, "Zn 3d": {"electrons_per_atom": 10.0, "centre_eV": -7.8, "lower_mark_eV": -8.0, "upper_mark_eV": -6.8}}, "states_at_the_fermi_level_per_eV_per_atom": 0.3, "mean_states_per_eV_per_atom_in_ranges_from_the_fermi_level": {"−1.5 to 0 eV": 0.26, "−0.3 to 0 eV": 0.31, "0 to 0.3 eV": 0.28, "0 to 1.5 eV": 0.26}, "shares_at_the_fermi_level_percent": {"Au 5d": 26, "the rest": 74}, "states_at_the_fermi_level_per_eV_per_atom_of_its_element": {"Au 5d": 0.093, "Zn 3d": 0.004}}, "ground_state": {"method": "r²SCAN", "program": "our DFT code", "energy_above_hull_meV_per_atom": 10, "magnetic_order": "none"}, "notes_on_the_results": {"notes": ["Within 1.5 eV of the Fermi level the density of states, per eV and atom and averaged over about 0.1 eV, is highest (0.33) at the lower end of that range. Within 1.5 eV of the Fermi level it is lowest (0.22) at −0.65 eV.", "The rest of the states lies in shells that aren't named, such as most elements' outer s, or in no orbital, as between the atoms. At the Fermi level it is so large that the named shells are a poor description. Most metals' empty p shells aren't projected on, so their neighbours' counts and shares take in part of that weight.", "The remaining notes are on the crystal's structure and ground state.", "Learned potentials relaxed some other structures of this formula and put them higher, and DFT didn't calculate them, so one may still be lower."]}, "run_times": {"this_property": ["Our DFT code, r²SCAN single point with density of states (6 atoms, 900 k-points, 5,184-point k-mesh for the density of states): 20 s on 16 vCPUs (AMD EPYC)."]}}